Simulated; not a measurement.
{"material": "Pm-3m HoRh(100) on I4/mmm TiAl₃(001)", "family": "joints between two conductors", "design": {"substrate": "TiAl3", "film": "HoRh", "fit": 1}, "method": "One abrupt interface between two stoichiometric slabs in vacuum, at 0 K, with the film strained to the substrate. Indices are on the axes of each space group's standard setting. Each crystal was relaxed beforehand in r²SCAN+rVV10 in VASP. The learned potential PET-MAD ranked its faces and endings, and with D3 chose the arrangement, and but for magnetic metals and some other magnets set the film's thinning and inner displacements and each slab's far face, which DFT holds as they are. r²SCAN+rVV10 in our DFT code (PAW, 480 eV, dipole correction) relaxed up to 6 Å on each side of the interface, and the same atoms of each slab alone, for up to three pairs of endings. The values are those of the pair with the highest work of separation less the cost of its two cuts, which is the potential's less what the bare slabs gain in DFT.", "check_against_measurements": {"summary": "The works were compared with published values for 30 pairs. The 6 pairs of solid elements, whose values rest on estimated surface energies, were 0.27 J/m² off (root mean square), but the 24 of a metal on a carbide, nitride or boride, mostly measured as liquid drops and then raised by 28% (the median by which the solid metals' calculated surface energies exceed their liquids' measured surface tensions), were 1.3 J/m² too high on average, and their differences hardly beat predicting none (1.15 against 1.26 J/m²). The work functions of 41 faces, nearly all of elements, were 0.31 eV off, and 0.11 eV too low on average. Works between other compounds, and the distance, are unchecked. About a fifth of the library was added after this comparison: most of its magnets, ordered alloys and semimetals, every crystal of over 24 atoms, and those with Pr, Nd or a noble gas.", "properties": {"work of separation": {"bar": "missed, with an error in a change of 1.18 J/m², against a bar of 0.45 and 1.44 for predicting no change", "least_change_taken_as_resolved": "1.45 J/m²"}, "contact potential": {"bar": "missed, with an error in a change of 0.41 eV, against a bar of 0.30 and 0.82 for predicting no change", "least_change_taken_as_resolved": "0.45 eV"}}}, "known_limit": "Where our DFT code holds a lanthanide's 4f shell in the core, it uses pslibrary's PAW files with an added f projector. That projector was set by agreement with VASP, so a repeat in VASP isn't wholly independent.", "warnings": ["The 4f electrons of Ho are held in the core, as for a trivalent atom, by pslibrary's PAW files with an added f projector that was set by agreement with VASP.", "Nothing tests how far the two crystals would react in time, or whether this interface could be grown. Other faces, endings or oxygen contents can give very different values."], "substrate": {"formula": "TiAl3", "space_group": "I4/mmm", "lattice_lengths_A": [3.816, 3.816, 8.548], "face": "(001)", "cells_in_the_ending": 1, "outer_planes_before_relaxing": "TiAl, Al₂ at 2.1 Å", "on_the_relaxed_bare_face": "each element's outermost atom lies at a depth of 0.0 Å for Al and 0.1 Å for Ti", "bare_work_function_eV": 4.35}, "film": {"formula": "HoRh", "space_group": "Pm-3m", "lattice_lengths_A": [3.374, 3.374, 3.374], "face": "(100)", "cells_in_the_ending": 1, "outer_planes_before_relaxing": "Rh, Ho at 1.7 Å", "on_the_relaxed_bare_face": "each element's outermost atom lies at a depth of 0.0 Å for Rh and 1.2 Å for Ho", "note": "The lattice lengths are the unstrained crystal's, and the bare levels the strained film's.", "bare_work_function_eV": 4.12}, "fit": "5 cells of HoRh(100) on 4 of TiAl₃(001), with [02-1] along [100], in 58.2 Å² and 88 atoms; the film is strained by +1.1% and +1.1% in the plane and −1.1% along its normal", "values": {"work_of_separation_J_per_m2": 4.18, "shortest_distance_across_A": 2.37, "contact_potential_eV": -0.23}, "standard_errors": {"work_of_separation_J_per_m2": 0.03, "contact_potential_eV": 0.06, "shortest_distance_across_A": 0.01}, "definitions": {"work_of_separation_J_per_m2": "The energy to part the interface into two relaxed slabs, with the film still strained.", "shortest_distance_across_A": "The shortest distance between an atom of the substrate and one of the film.", "contact_potential_eV": "The film's work function less the substrate's, on the bare faces that join.", "standard_errors": "Rough allowances for tied endings, a field in a slab, charge in r²SCAN's bands or a semimetal's gap on the k-mesh. They aren't statistical, and leave out the method's own error."}, "search": ["the learned potential PET-MAD, with D3's dispersion, relaxed 32 placings of 4 pairs of endings, and has a work of separation of 4.28 J/m² for this one", "TiAl₃ ends, before relaxing and in one cell of its face, in TiAl, Al₂ at 2.1 Å", "HoRh ends, before relaxing and in one cell of its face, in Rh, Ho at 1.7 Å", "the potential has no spin, and was given Y in place of Ho"], "other_endings": ["in the same DFT with TiAl₃ ending in Al₂, TiAl at 2.1 Å, which ranks 0.05 J/m² behind: contact potential −0.12 eV and work of separation 4.12 J/m², with a bare work function of 4.24 eV for TiAl₃ and Rh–Al nearest across (its joined cell's furthest atom, of Rh, moved 1.22 Å; less sure, for a rearranged joined cell)", "another pair of endings ties with the first, in this ranking or in the potential's alone, so its values could have come first"], "bonding": "shortest distance across 2.37 Å (Rh–Ti, the film's atom first); contacts within 1.17 times their covalent radii and 0.7 Å of both atoms' shortest: Rh–Ti 15.5 per nm² at 2.37–3.08 Å, Rh–Al 15.5 per nm² at 2.37–2.87 Å, Ho–Al 1.7 per nm² at 3.08 Å", "structure": {"cell_A": [[7.631, 0.0, 0.0], [0.0, 7.631, 0.0], [0.0, 0.0, 38.4]], "symbols": "Al Al Ti Al Al Al Ti Al Al Al Ti Al Al Al Ti Al Al Al Ti Al Al Al Ti Al Al Al Ti Al Al Al Ti Al Al Al Ti Al Al Al Ti Al Al Al Ti Al Al Al Ti Al Ho Rh Ho Rh Ho Rh Ho Rh Ho Rh Ho Rh Ho Rh Ho Rh Ho Rh Ho Rh Ho Rh Ho Rh Ho Rh Ho Rh Ho Rh Ho Rh Ho Rh Ho Rh Ho Rh Ho Rh", "substrate_atoms": 48, "positions_from_the_learned_potential_A": [[1.91, 3.82, 7.17], [3.82, 1.91, 7.17], [3.82, 3.81, 9.21], [1.91, 1.91, 9.27], [3.82, 1.91, 11.36], [1.91, 3.82, 11.35], [1.91, 1.9, 13.5], [3.83, 3.83, 13.47], [1.9, 3.92, 15.53], [3.91, 1.9, 15.54], [0.15, 0.07, 17.88], [1.91, 1.95, 17.17], [1.91, 0.0, 7.17], [3.82, 5.72, 7.17], [3.82, 7.63, 9.21], [1.91, 5.72, 9.27], [3.82, 5.72, 11.36], [1.91, 0.0, 11.35], [1.91, 5.73, 13.46], [3.83, 7.62, 13.48], [1.91, 7.53, 15.56], [3.86, 5.73, 15.64], [0.03, 3.7, 17.76], [1.88, 5.67, 17.71], [5.72, 3.82, 7.17], [0.0, 1.91, 7.17], [0.0, 3.81, 9.21], [5.72, 1.91, 9.27], [7.63, 1.91, 11.36], [5.72, 3.82, 11.35], [5.73, 1.9, 13.46], [7.62, 3.83, 13.47], [5.71, 3.86, 15.63], [7.54, 1.9, 15.55], [3.72, 0.1, 17.81], [5.73, 1.87, 17.68], [5.72, 0.0, 7.17], [0.0, 5.72, 7.17], [0.0, 7.63, 9.21], [5.72, 5.72, 9.27], [7.63, 5.72, 11.36], [5.72, 0.0, 11.35], [5.73, 5.73, 13.48], [7.62, 7.62, 13.48], [5.73, 7.58, 15.65], [7.58, 5.72, 15.65], [3.74, 3.75, 17.72], [5.65, 5.67, 18.14], [7.17, 2.51, 31.23], [6.4, 0.22, 29.67], [7.17, 2.52, 27.89], [6.41, 0.22, 26.2], [7.17, 2.51, 24.53], [6.39, 0.28, 22.87], [7.25, 2.48, 21.02], [6.05, 0.18, 19.54], [1.06, 7.09, 31.23], [0.3, 4.8, 29.67], [1.07, 7.09, 27.89], [0.3, 4.8, 26.2], [1.07, 7.09, 24.53], [0.33, 4.77, 22.85], [1.06, 7.11, 21.2], [0.16, 5.23, 19.54], [4.11, 0.98, 31.23], [3.35, 6.33, 29.67], [4.12, 0.99, 27.89], [3.35, 6.33, 26.2], [4.12, 0.99, 24.53], [3.31, 6.29, 22.87], [4.09, 1.01, 21.18], [3.42, 6.13, 19.6], [5.64, 5.56, 31.23], [4.88, 3.27, 29.67], [5.65, 5.57, 27.89], [4.88, 3.28, 26.2], [5.64, 5.57, 24.53], [4.89, 3.25, 22.85], [5.62, 5.58, 21.33], [5.18, 3.42, 19.57], [2.59, 4.04, 31.23], [1.82, 1.75, 29.67], [2.59, 4.04, 27.89], [1.83, 1.75, 26.2], [2.59, 4.04, 24.53], [1.82, 1.76, 22.84], [2.55, 3.98, 21.0], [1.94, 1.44, 19.48]], "relaxed_positions_A": [[1.91, 3.82, 7.17], [3.82, 1.91, 7.17], [3.82, 3.81, 9.21], [1.91, 1.91, 9.27], [3.82, 1.91, 11.36], [1.91, 3.82, 11.35], [1.91, 1.91, 13.49], [3.83, 3.83, 13.48], [1.9, 3.9, 15.57], [3.89, 1.91, 15.58], [0.14, 0.07, 17.89], [1.93, 1.99, 17.3], [1.91, 0.0, 7.17], [3.82, 5.72, 7.17], [3.82, 7.63, 9.21], [1.91, 5.72, 9.27], [3.82, 5.72, 11.36], [1.91, 0.0, 11.35], [1.91, 5.73, 13.49], [3.82, 7.63, 13.49], [1.91, 7.57, 15.6], [3.86, 5.74, 15.66], [-0.01, 3.73, 17.79], [1.87, 5.66, 17.74], [5.72, 3.82, 7.17], [0.0, 1.91, 7.17], [0.0, 3.81, 9.21], [5.72, 1.91, 9.27], [7.63, 1.91, 11.36], [5.72, 3.82, 11.35], [5.73, 1.9, 13.49], [7.62, 3.83, 13.48], [5.72, 3.86, 15.65], [7.56, 1.89, 15.59], [3.7, 0.06, 17.84], [5.71, 1.85, 17.71], [5.72, 0.0, 7.17], [0.0, 5.72, 7.17], [0.0, 7.63, 9.21], [5.72, 5.72, 9.27], [7.63, 5.72, 11.36], [5.72, 0.0, 11.35], [5.73, 5.73, 13.5], [7.63, 7.63, 13.49], [5.73, 7.59, 15.67], [7.59, 5.73, 15.67], [3.81, 3.8, 17.75], [5.67, 5.68, 18.23], [7.14, 2.48, 31.19], [6.38, 0.19, 29.63], [7.15, 2.49, 27.85], [6.38, 0.2, 26.16], [7.15, 2.49, 24.49], [6.38, 0.24, 22.86], [7.25, 2.46, 21.04], [6.06, 0.19, 19.61], [1.04, 7.06, 31.19], [0.27, 4.77, 29.63], [1.04, 7.07, 27.85], [0.28, 4.77, 26.16], [1.04, 7.06, 24.49], [0.3, 4.75, 22.84], [1.03, 7.09, 21.24], [0.21, 5.2, 19.63], [4.09, 0.96, 31.19], [3.33, 6.3, 29.63], [4.1, 0.96, 27.85], [3.33, 6.3, 26.16], [4.09, 0.96, 24.49], [3.3, 6.27, 22.87], [4.09, 0.97, 21.21], [3.36, 6.15, 19.7], [5.62, 5.54, 31.19], [4.85, 3.25, 29.63], [5.62, 5.54, 27.85], [4.86, 3.25, 26.16], [5.62, 5.54, 24.49], [4.87, 3.24, 22.85], [5.6, 5.53, 21.31], [5.13, 3.27, 19.69], [2.56, 4.01, 31.19], [1.8, 1.72, 29.63], [2.57, 4.01, 27.85], [1.8, 1.72, 26.16], [2.57, 4.01, 24.49], [1.81, 1.74, 22.83], [2.54, 3.94, 21.01], [1.94, 1.38, 19.59]], "largest_force_eV_per_A": 0.025}, "run_times": ["structure search with the learned potential PET-MAD and D3 (88 atoms): 169 s on 16 vCPUs (AMD EPYC).", "r²SCAN+rVV10 relaxation of a slab in our DFT code, 5 runs (40 to 88 atoms): 31 to 149 s each on 16 vCPUs (AMD EPYC).", "r²SCAN+rVV10 single point of a slab in our DFT code, 5 runs (40 to 88 atoms): 10 to 140 s each on 16 vCPUs (AMD EPYC)."]}